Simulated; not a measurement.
{"formula": "TaMn4Zn", "space_group": "F-43m", "property": "a calculation that gave no result", "of": {"calculation": "magnetocrystalline anisotropy", "settings": {"functional": "r2SCAN", "self-consistent": false}}, "method": {"name": "magnetocrystalline anisotropy, for the crystal as relaxed in r²SCAN", "program": "dft"}, "notes": ["The remaining notes are on the crystal's structure and ground state.", "r²SCAN can give a metal moments that are too large, or that the real one lacks, and can choose the wrong order."], "caution": "The crystal's structure or ground state is in some doubt; see the notes after the results.", "structure": {"cell": {"a": 6.84}, "sites": [["Ta", "4a", 0, 0, 0], ["Mn", "16e", 0.6236, 0.6236, 0.6236], ["Zn", "4c", 0.25, 0.25, 0.25]], "relaxed_in": "r²SCAN", "starting_structure": "a calculated one from the Alexandria database"}, "ground_state": {"method": "r²SCAN", "program": "dft", "energy_above_hull_meV_per_atom": 152, "magnetic_order": "antiferromagnetic"}, "notes_on_the_results": {"notes": ["The anisotropy is not settled, since spin–orbit coupling cants the spins or mixes the levels too strongly for second variation to hold. Second variation gives K = 3.10 MJ/m³, which isn't given as a value. Spin–orbit coupling is added to the collinear state by second variation. In r²SCAN the spin moments within atomic spheres are Mn ±2.40 μB. The finest k-mesh has 2,048 points, with 96 empty bands and a smearing of 0.1 eV.", "The remaining notes are on the crystal's structure and ground state.", "In its magnetic order, a distortion strains the crystal by up to 0.7% and shifts atoms by up to 0.03 Å, which is averaged out in the structure that is given."]}, "run_times": {"this_calculation": ["r²SCAN single point with force-theorem magnetic anisotropy, 2 runs (12 atoms, 256 k-points, spin-polarised): 28 s and 2.8 min (2,048-point k-mesh for the non-self-consistent bands) on 16 vCPUs.", "pymatgen, Ewald sums of magnetic dipoles: 1 s on 4 vCPUs (AMD EPYC).", "Together these used 52 vCPU-minutes."]}}